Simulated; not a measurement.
{"formula": "Hf6FePt2", "space_group": "Amm2", "property": "optical response and colour of a metal", "method": {"name": "r²SCAN", "program": "dft", "known_error": "In our tests on 21 metals, its reflectance near 633 nm missed the measured one by 4 percentage points in the median, but by 19 to 28 in copper, TiN and AuAl₂, and in an earlier test by 38 in VN."}, "notes": ["The spectrum is that of independent particles, without local fields or spin–orbit coupling. The free electrons' damping isn't calculated, but taken as 0.1 eV. The transitions between bands are smeared by 0.1 eV, and their lifetimes, which would smooth peaks and dips, are left out.", "A reflectance is a flat surface's at normal incidence, and the colour is that of its mirror reflection in daylight. They and ε are means over polarisations. The film is free-standing and has that mean ε, and the sunlight is AM1.5G. The sphere is far smaller than the wavelength, and a value for a range is a mean over photon energy.", "The lowest plasmon is taken as the first energy at which ε₁ rises through zero with an ε₂ under 2, or under 5 if that zero is sharp. The strongest peak of energy loss can lie far higher. Over 8 eV ε₁ often grazes zero, so the plasmon can be many eV wide, and another zero could have counted. Its energy hasn't been tested against measurement.", "The remaining notes are on the crystal's structure and ground state.", "r²SCAN puts the magnetic metals Cr, Fe and Co too low in energy beside many of their compounds, so one that has been made can seem unstable, most of all where that element is among its competing phases."], "values": {"unscreened_plasma_energy_of_free_electrons_eV": 2.44, "least_unscreened_plasma_energy_over_polarisations_eV": 1.6, "polarisation_of_plasmon_and_onset": "along a", "lowest_plasmon_eV": 15.32, "interband_onset_eV": null, "reflectance_percent": {"450 nm": 53, "550 nm": 52, "633 nm": 54, "650 nm": 54}, "permittivity_at_633_nm": {"ε1": -0.61, "ε2": 19}, "interband_ε2": {"0.5 eV": 103, "0.75 eV": 72, "1 eV": 46, "1.25 eV": 35, "1.5 eV": 26, "2 eV": 19, "3 eV": 15, "5 eV": 10}, "plasmonic_quality_−ε1/ε2_at_633_nm": 0.03, "colour_CIELAB": {"L*": 78, "a*": 1, "b*": 1, "C*": 1}, "sunlight_absorbed_by_an_opaque_piece_percent": 40, "daylight_through_a_10_nm_film_percent": 24, "width_of_hyperbolic_range_eV": 0.0, "absorption_of_a_small_sphere_in_water_um2_per_um3": {"400 to 700 nm": 15, "700 to 1350 nm": 4.9}, "mean_interband_ε2_from_800_to_2500_nm": 53}, "structure": {"cell": {"a": 3.358, "b": 13.708, "c": 7.444}, "sites": [["Hf", "2a", 0, 0, 0], ["Hf", "2b", 0.5, 0, 0.3615], ["Hf", "4d", 0, 0.1931, 0.3586], ["Hf", "4e", 0.5, 0.1284, 0.6994], ["Fe", "2a", 0, 0, 0.6268], ["Pt", "4e", 0.5, 0.1619, 0.0645]], "relaxed_in": "r²SCAN", "starting_structure": "a calculated one from the Alexandria database"}, "ground_state": {"method": "r²SCAN", "program": "dft", "energy_above_hull_meV_per_atom": 97, "magnetic_order": "none"}, "notes_on_the_results": {"notes": ["The free electrons' plasma energy is 2.44 eV (3.5 along a, 1.6 along b and 1.8 along c). The plasmon is given for light polarised along a, where the crystal conducts best. That polarisation's ε₁ first rises through zero at 3.38 eV, but with an ε₂ of 12 that is too damped to count as a plasmon. The lowest zero that is sharp, or has little loss, is the plasmon at 15.32 eV.", "For light polarised along a, the ε₂ of the transitions between bands is already over 1 at 0.3 eV, the lowest energy that is looked at, so no onset is given. A clear window, in which it stays under 1 just above the plasmon, is looked for only where the plasmon lies under 5 eV.", "At 633 nm, by axis, ε is −8.1 + 20i along a, 5.0 + 17i along b and 1.2 + 19i along c. Depending on the polarisation, it reflects 63% along a, 47% along b and 52% along c, a contrast of 16 points.", "The absorption of a small sphere of it in water has no strong, clear peak between 0.5 and 5 eV, but rises to 48 μm² per μm³ by 5 eV. The sphere's plasmon needs ε₁ near −3.5 and a small ε₂.", "From 1.67 eV to 3.25 eV, ε₁ is negative for one polarisation and positive for another, and that is the widest of several such stretches. But to count as hyperbolic it has to be larger in size than ε₂ in both, and no such range is 0.05 eV wide. Within that stretch it comes nearest at 2.04 eV, where ε is −6.8 + 19i along a, 5.8 + 17i along b and 1.2 + 19i along c."]}, "run_times": {"this_property": ["r²SCAN single point with independent-particle optics (9 atoms, 336 k-points, 84-point k-mesh for the optics, 201 bands, k·p interpolation between the k-points): 2.5 min on 4 vCPUs (AMD EPYC)."]}}